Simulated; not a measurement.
{"formula": "WO3", "space_group": "P2_12_12_1", "property": "dielectric response", "method": {"name": "r²SCAN perturbation theory, at 0 K", "program": "dft", "known_error": "In our tests against measurements, in r²SCAN, electronic permittivities over 5, in transition metals' compounds, were typically 16% too high (12 crystals), and static ones from 20 to 40 were 16% off (20, mostly measured at room temperature)."}, "notes": ["The indices and the reflectance, at normal incidence, hold well below the gap and above the vibrations, and the polarisability is by Clausius and Mossotti's relation. A single permittivity is a mean over directions, and the single index and the reflectance follow from the mean electronic permittivity. The principal indices are listed lowest first, and the birefringence is their spread.", "Tensors have x along a and y in the plane of a and b, and a Born tensor is that of the atom at its site's listed position, with a row for each direction of the field. An element's sites are numbered in the structure's order.", "The listed frequencies are harmonic, at Γ and transverse, with each degenerate set given once. Stability away from Γ wasn't calculated.", "The static permittivity is for a cell that keeps its shape, so it leaves out any part from a piezoelectric strain.", "The values leave out spin–orbit coupling.", "The remaining notes are on the crystal's structure and ground state.", "The gap in r²SCAN is typically 20 to 30% too narrow, by our tests."], "caution": "Some of these results are doubtful; see the notes after them.", "values": {"static_permittivity": 34.8, "electronic_permittivity": 5.35, "ionic_permittivity": 29.4, "refractive_index": 2.31, "principal_refractive_indices": [2.14, 2.346, 2.44], "birefringence": 0.3, "reflectance_below_the_gap": 0.157, "electronic_polarisability_Å3_per_formula_unit": 7.51, "static_permittivity_tensor": [[35.8, 0, 0], [0, 58.2, 0], [0, 0, 10.3]], "electronic_permittivity_tensor": [[5.5, 0, 0], [0, 5.96, 0], [0, 0, 4.58]], "born_charges_e": [{"site": "W", "mean": 8.55, "tensor": [[8.81, -0.81, -0.88], [0.95, 9.86, 0], [0.87, -0.12, 6.98]]}, {"site": "O1", "mean": -3.08, "tensor": [[-3.75, 2.68, -0.59], [2.78, -4.46, 0.66], [-0.3, 0.3, -1.02]]}, {"site": "O2", "mean": -3.08, "tensor": [[-3.88, 2.72, -0.56], [2.92, -4.33, 0.71], [-0.28, 0.29, -1.02]]}, {"site": "O3", "mean": -2.39, "tensor": [[-1.17, 0.1, 0.29], [-0.07, -1.07, -0.07], [0.49, -0.08, -4.94]]}], "infrared_active_frequencies_cm-1": [60, 76, 128, 166, 180, 182, 206, 206, 237, 267, 267, 271, 284, 306, 318, 335, 336, 350, 372, 373, 420, 428, 461, 464, 615, 627, 667, 720, 796, 867, 1022, 1039, 1072], "permittivity_that_each_adds": [0.0, 0.0, 1.2, 3.37, 10.1, 3.15, 2.06, 0.04, 1.62, 0.82, 0.47, 0.85, 0.21, 0.45, 0.01, 0.0, 0.28, 0.07, 0.62, 0.14, 0.07, 0.0, 0.01, 0.0, 0.0, 1.76, 1.31, 0.06, 0.76, 0.0, 0.0, 0.0, 0.0], "other_optical_frequencies_cm-1": [57, 88, 145, 176, 206, 256, 297, 362, 430, 650, 735, 805], "highest_polar_longitudinal_frequency_cm-1": 1072}, "measured": ["Measured on WO3 (P21/c): electronic permittivity 5 (300 K).", "Measured on WO3 (P21/c): refractive index 2.5 (single crystal, 298 K, mean of principal indices, modified Chaulnes method).", "Measured on WO3 (P21/c): refractive index 2.3.", "Measured on WO3 (P21/c): size of the birefringence 0.42 (single crystal, 298 K, maximum birefringence, modified Chaulnes method).", "Measured on WO3 (P21/c): static permittivity 300."], "structure": {"cell": {"a": 5.196, "b": 5.287, "c": 7.736}, "sites": [["W", "4a", 0.2348, 0.0028, 0.0361], ["O", "4a", 0.0364, 0.2873, 0.0329], ["O", "4a", 0.0306, 0.2789, 0.467], ["O", "4a", 0.1845, 0.0078, 0.7559]], "relaxed_in": "r²SCAN", "starting_structure": "a calculated one from the Alexandria database"}, "ground_state": {"method": "r²SCAN", "program": "dft", "energy_above_hull_meV_per_atom": 0, "magnetic_order": "none"}, "notes_on_the_results": {"notes": ["The k-mesh may be coarse for the vibrations. It wasn't refined further, since a small error in their forces would change the static permittivity by under 4%.", "Of the 29.4 that the ions add to the mean permittivity, 10.1 comes from the vibration at 180 cm⁻¹ (kinetic energy 56% O and 44% W), 3.37 from that at 166 cm⁻¹ (70% W and 30% O) and 3.15 from that at 182 cm⁻¹ (61% W and 39% O). The lowest vibration that adds 0.1 or more is at 128 cm⁻¹ (90% O), and adds 1.20. The polar vibrations' mean frequency, weighted by what each adds and taken over inverse squares, is 200 cm⁻¹.", "The lowest optical vibration's kinetic energy is 73% W and 27% O, and the highest one's 99% O."]}, "run_times": {"this_property": ["r²SCAN DFPT Γ-point phonons, permittivity and Born charges with their ground state (16 atoms, 72 k-points, further k-points of its own for the field's response): 52 s on 16 vCPUs (AMD EPYC)."]}}